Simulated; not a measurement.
{"formula": "Rb3HBrCl", "space_group": "P2_1/m", "property": "Bader charges", "method": {"name": "r²SCAN+rVV10, with Bader's analysis of the density", "program": "our DFT code", "known_error": "In our tests on over 100 crystals, our DFT code's and VASP's mean charges of an element differed by 0.01 e in the median, and by about 0.3 e at most, in perchlorates, where our DFT code's match a calculation with all the electrons."}, "notes": ["A Bader charge is not an oxidation state: in a salt it's usually smaller, and in an alloy it also counts how the atoms share the space.", "Our own script averages the atoms' charges, and gives any maximum of the density on a bond between two like atoms of a non-metal or metalloid to those atoms.", "The remaining notes are on the crystal's structure and ground state.", "The gap in r²SCAN+rVV10 is typically 20 to 30% too narrow, by our tests."], "structure": {"cell": {"a": 7.871, "b": 4.536, "c": 11.692, "beta": 101.97}, "sites": [["Rb", "2e", 0.0436, 0.25, 0.1717], ["Rb", "2e", 0.223, 0.25, 0.5161], ["Rb", "2e", 0.5622, 0.25, 0.1746], ["H", "2e", 0.8699, 0.25, 0.3609], ["Br", "2e", 0.6508, 0.25, 0.683], ["Cl", "2e", 0.2366, 0.25, 0.9496]], "relaxed_in": "r²SCAN+rVV10", "starting_structure": "a calculated one from the Alexandria database"}, "values": {"mean_charges_e": {"Rb": 0.82, "H": -0.77, "Br": -0.84, "Cl": -0.86}, "mean_basin_volumes_Å3": {"Rb": 29.9, "H": 22.2, "Br": 48.0, "Cl": 40.0}}, "ground_state": {"method": "r²SCAN+rVV10", "program": "our DFT code", "energy_above_hull_meV_per_atom": 23, "magnetic_order": "none"}, "notes_on_the_results": {"notes": ["The basins leave out 2% of the cell, where the density is under 0.001 electrons per bohr³."]}, "run_times": {"this_property": ["Our DFT code, r²SCAN+rVV10 single point with Bader charges (12 atoms, 96 k-points): 11 s on 16 vCPUs (Intel Xeon)."]}}